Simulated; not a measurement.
{"formula": "Ti8CoGa2", "space_group": "Immm", "property": "electric field gradients and quadrupole couplings", "method": {"name": "r²SCAN", "program": "dft", "known_error": "In our tests on 74 crystals, none a known magnet or with a U, 83 quadrupole couplings lay typically 10% from the measured ones, but small ones can be far off, and in four salts with nearly degenerate d orbitals Fe's Mössbauer splittings were mostly 1.6 to 3 times too large."}, "notes": ["The gradients are for atoms at rest. Vzz is the tensor's principal value of largest size. A coupling is the size of eQVzz/h, for the isotope's tabulated quadrupole moment Q (Stone, IAEA, INDC(NDS)-0833, 2021). A site's number counts its element's sites in the structure's order.", "The gradients are those of the magnetic state, whose order, uneven filling of the orbitals or slight distortion can give a site a gradient or an asymmetry that the structure's symmetry forbids. Where it makes a site's atoms differ, the largest is given. An NQR line leaves out the hyperfine field of that order, which would split it.", "The remaining notes are on the crystal's structure and ground state.", "r²SCAN puts the magnetic metals Cr, Fe and Co too low in energy beside many of their compounds, so one that has been made can seem unstable, most of all where that element is among its competing phases.", "r²SCAN can give a metal moments that are too large, or that the real one lacks, and can choose the wrong order."], "caution": "Some of these results are doubtful; see the notes after them.", "values": {"sites": {"Ti1": {"Vzz_1e21_V_per_m2": 1.88, "asymmetry": 0.55, "isotope": "49Ti", "quadrupole_coupling_size_MHz": 11.2, "highest_NQR_line_MHz": 2.33}, "Ti2": {"Vzz_1e21_V_per_m2": -1.32, "asymmetry": 0.83, "isotope": "49Ti", "quadrupole_coupling_size_MHz": 7.88, "highest_NQR_line_MHz": 1.56}, "Ti3": {"Vzz_1e21_V_per_m2": 4.03, "asymmetry": 0.83, "isotope": "49Ti", "quadrupole_coupling_size_MHz": 24.1, "highest_NQR_line_MHz": 4.78}, "Co": {"Vzz_1e21_V_per_m2": 7.19, "asymmetry": 0.35, "isotope": "59Co", "quadrupole_coupling_size_MHz": 73.1, "highest_NQR_line_MHz": 15.5}, "Ga": {"Vzz_1e21_V_per_m2": -2.39, "asymmetry": 0.9, "Vzz_axis": "along a", "isotope": "69Ga", "quadrupole_coupling_size_MHz": 9.86, "highest_NQR_line_MHz": 5.56}}}, "structure": {"cell": {"a": 4.525, "b": 6.031, "c": 13.023}, "sites": [["Ti", "4g", 0, 0.2667, 0], ["Ti", "4i", 0, 0, 0.178], ["Ti", "8l", 0, 0.2338, 0.3681], ["Co", "2b", 0, 0.5, 0.5], ["Ga", "4j", 0.5, 0, 0.3123]], "relaxed_in": "r²SCAN", "starting_structure": "a calculated one from the Alexandria database"}, "ground_state": {"method": "r²SCAN", "program": "dft", "energy_above_hull_meV_per_atom": 79, "magnetic_order": "antiferromagnetic"}, "notes_on_the_results": {"notes": ["By Löwdin's projections, Ga's p orbital along the axis of Vzz holds 1.03 electrons, and the two across it 0.98 each on average. These counts move charge from anions to cations, so they compare only between sites with like neighbours, and to about 0.03 electron. In our tests an imbalance of under 0.2 electron followed the gradient poorly.", "At Ti1, Ti2, Ti3 and Co, a coarser mesh of k-points may change the gradient by up to a quarter, or by 0.04 × 10²¹ V/m² where it is small.", "Where the asymmetry is near 1, Vzz's sign and axis say little."]}, "run_times": {"this_property": ["r²SCAN single point with electric field gradients, 2 runs (22 atoms, spin-polarised): 90 s (252 k-points) and 5.0 min (528 k-points) on 16 vCPUs.", "r²SCAN single point (22 atoms, 252 k-points, spin-polarised): 1.9 min on 16 vCPUs (AMD EPYC).", "Together these used 2.2 vCPU-hours."]}}